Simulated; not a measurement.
{"material": "amorphous Sn₆₄Ga₂₇Zn₉ oxide", "nominal_atomic_percent": {"Ga": 9.73, "O": 63.96, "Sn": 23.06, "Zn": 3.24}, "how_its_cells_were_made": "The learned potential PET-MAD-S 1.6 cooled 6 melts of about 101 atoms (starting temperature 3300 to 3800 K) at 73 to 84 K/ps, with its pressure corrected to DFT's, to 45% of their starting temperature, and then to 300 K in a few ps. VASP, in r²SCAN+rVV10 without spin, then relaxed each glass's atoms and volume at 0 K. Springs kept the hot anions from pairing. So fast a quench leaves more disorder than a real glass has, and the composition may really crystallise or unmix.", "cells": 6, "density": {"method": "The volume that VASP's r²SCAN+rVV10 gave after the learned potential's quench.", "known_error": "It was 4% from the measured density (root mean square) in 45 oxide glasses and dense films.", "g_per_cm3": 6.22}, "thermal_conductivity": {"method": "Calculated by the harmonic theory of Allen and Feldman, in r²SCAN+rVV10 without spin, by our plane-wave PAW DFT code. That relaxed each cell's atoms again at its volume, to 0.003 eV/Å, and found its force constants by perturbation theory, at 500 eV and Γ. They were interpolated to 4×4×4 wavevectors, with the long-ranged forces of the Born charges. A mode's diffusivity sums its couplings to the others by the heat flux, and we gave that sum's delta function a Gaussian's standard deviation of 1.1 meV, which is four spacings of the lower half of the modes. The modes have Bose–Einstein statistics, and the structure is frozen at every temperature. Anharmonicity, the long free paths of sound waves, any electrons' heat and a film's interfaces are left out.", "known_error": "It usually reads low, and it failed its check on films. For about 55 bulk oxide glasses at room temperature, it gave a median 0.8 of the measured value, and 0.65 to 1.1 for eight in ten. About a quarter of those were measured as diffusivities, which we multiplied by our own heat capacities. For 19 oxide and nitride films the median was 0.8 too, but that range was 0.5 to 1.6, and it predicted the changes between one laboratory's films no better than assuming none. In–Zn and In–Ga–Zn oxides read 0.45 to 0.75, and no oxide of Hf or Zr could be checked. Other temperatures are nearly unchecked, and the cold values can be much lower still, as Si₃N₄'s was at 100 K.", "numerical_tests": "In tests on three to fourteen oxide cells each, other k-points, a higher cutoff or HSE06 moved the value at 300 K by under 2%. Twice the atoms moved Al₂O₃'s by 2%, and SiO₂'s by −1 ± 8%. VASP's force constants, with our own sum, agreed within 3% in two cells.", "at_300_k_w_per_m_k": 0.837, "its_standard_error_over_the_cells": 0.009, "by_cell_at_300_k_w_per_m_k": {"1": 0.827, "2": 0.863, "3": 0.842, "4": 0.802, "5": 0.85, "6": 0.836}, "thermal_diffusivity_at_300_k_mm2_per_s": 0.333, "by_temperature_w_per_m_k": {"100 K": 0.444, "150 K": 0.599, "200 K": 0.707, "250 K": 0.783, "300 K": 0.837, "400 K": 0.903, "500 K": 0.939, "600 K": 0.961}}, "minimum_thermal_conductivity": {"method": "Cahill and Pohl's formula, for comparison, with the speeds of sound from Voigt's averages of VASP's r²SCAN+rVV10 elastic constants. For those a learned potential proposed how the ions follow a strain.", "known_error": "For about 75 oxides and nitrides, the value at 300 K was a median 1.0 times the measured one, and 0.7 to 1.6 for eight in ten. Such cells' Young's moduli average about a fifth under the measured ones, so the speeds are probably a tenth low.", "longitudinal_and_transverse_speeds_km_per_s": [5.37, 2.81], "at_300_k_w_per_m_k": 1.0, "at_high_temperature_w_per_m_k": 1.1}, "thermodynamics": {"method": "Our harmonic sums over the same r²SCAN+rVV10 modes of our DFT code, at constant volume.", "known_error": "They weren't checked against measurements. They leave out anharmonicity, expansion, the glass transition and the configurational entropy.", "heat_capacity_j_per_g_k": {"100 K": 0.167, "150 K": 0.251, "200 K": 0.317, "250 K": 0.367, "300 K": 0.404, "400 K": 0.451, "500 K": 0.478, "600 K": 0.494}, "vibrational_entropy_at_300_k_j_per_k_and_mole_of_atoms": 19.6, "zero_point_energy_mev_per_atom": 68.8}, "vibrations": {"method": "Our sums over the same harmonic r²SCAN+rVV10 modes and Allen–Feldman diffusivities of our DFT code, with the cells pooled. A participation ratio is 1 where all atoms share a mode's energy equally.", "known_error": "They weren't checked against measurements. In four cells of various glasses, VASP's wavenumbers agreed within about 5 cm⁻¹ (root mean square). So small a cell describes the lowest band poorly, and overstates a localised mode's participation ratio.", "columns": ["per cent of the modes", "their mean diffusivity in mm²/s", "per cent of the conductivity at 300 K", "their mean participation ratio at Γ", "per cent of the infrared intensity at Γ, by the Born charges of every cell"], "by_wavenumber_per_cm": {"0 to 50": [1.3, 1.028, 5.4, 0.11, 0.2], "50 to 100": [6.8, 0.526, 14.1, 0.26, 0.9], "100 to 150": [10.0, 0.439, 17.1, 0.31, 1.6], "150 to 200": [9.6, 0.409, 14.7, 0.38, 3.6], "200 to 250": [9.4, 0.346, 11.9, 0.4, 6.2], "250 to 300": [8.5, 0.284, 8.3, 0.39, 7.6], "300 to 350": [7.0, 0.229, 5.3, 0.35, 9.1], "350 to 400": [5.6, 0.201, 3.5, 0.28, 8.6], "400 to 450": [5.4, 0.221, 3.4, 0.27, 10.7], "450 to 500": [6.3, 0.254, 4.2, 0.26, 13.1], "500 to 550": [5.9, 0.252, 3.6, 0.26, 10.2], "550 to 600": [5.5, 0.245, 3.0, 0.24, 9.3], "600 to 650": [4.9, 0.239, 2.3, 0.22, 6.8], "650 to 700": [4.5, 0.213, 1.7, 0.19, 4.6], "700 to 750": [4.4, 0.156, 1.1, 0.14, 3.9], "750 to 800": [3.3, 0.093, 0.4, 0.09, 2.3], "800 to 850": [1.3, 0.041, 0.1, 0.04, 1.0], "850 to 900": [0.3, 0.006, 0.0, 0.02, 0.2]}}, "dielectric_response": {"method": "Perturbation theory in r²SCAN+rVV10 by our DFT code, on a shifted 2×2×2 mesh, with the ions' part from the harmonic modes at Γ. One soft mode can dominate that part in a cell, so these are medians over every cell.", "known_error": "These weren't themselves checked against measurements. In 356 oxide cells both constants were a median 2% above those of a method in VASP, whose static constant erred by about 25% against measured oxides. That one was 1.6 to 1.8 times too high for five of nine films with much La or Zr, and only 0.4 to 0.6 of the four highest measured constants, those of Nb₂O₅, SrTa₂O₆, LaLuO₃ and a bismuth borate.", "electronic_dielectric_constant": 4.14, "static_dielectric_constant": 15.1, "mean_born_charges_e": {"Ga": 3.09, "O": -2.05, "Sn": 4.08, "Zn": 2.24}}, "run_times": ["r²SCAN+rVV10 relaxation, perturbation theory with a field and Allen–Feldman sums in our DFT code, 6 runs (100 to 103 atoms): 529 to 857 s each on 16 vCPUs (AMD EPYC)."]}